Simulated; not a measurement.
{"formula": "Sc6InSn", "space_group": "P4/mmm", "property": "phonon-limited electrical resistivity", "method": {"name": "Harmonic phonons and their coupling to each spin's electrons by linear response in PBEsol, without spin–orbit coupling, and then the Boltzmann equation with the spins held in the ground state's order, whose result our own script scales to the converged plasma energies", "program": "dft", "known_error": "It leaves out magnons and disorder of the spins, and in our tests it gave 0.24 to 0.79 times the measured resistivities of seven magnets that are ordered at 300 K, and Fe's current a polarisation of 21%, against 77% measured in a film (arXiv:2412.20531). Those tests had a wider smearing, of Methfessel and Paxton's kind, than this run, whose Gaussian of 0.05 eV we haven't tested against measurements."}, "notes": ["The mesh of phonons stands for a supercell 13 Å wide.", "The resistivity that is given without an axis is the inverse of the conductivity's mean over directions, any mean free path is a mean too, and each plasma energy a root mean square.", "The current is shared between the spins by Ziman's formula, as if only phonons scattered, and no collision flipped a spin.", "Magnons and disorder of the spins are left out. They add to the resistivity and mix the two spins' currents, the more so the nearer the ordering temperature is, which isn't calculated here.", "A magnet's phonons are interpolated plainly, with no correction from the mesh for the Fermi surface, which can put λ a fifth or more off.", "These numbers are for spins that are held in order, which can itself make directions differ. If the real crystal orders only below 300 K, or not at all, then at 300 K its current isn't polarised, and any disordered moments may scatter more than the phonons do.", "It's in PBEsol since we don't run r²SCAN's linear response on magnets.", "The remaining notes are on the crystal's structure and ground state.", "r²SCAN can give a metal moments that are too large, or that the real one lacks, and can choose the wrong order."], "caution": "Some of these results are doubtful; see the notes after them.", "values": {"resistivity_300K_microohm_cm": 43, "resistivity_by_axis_300K_microohm_cm": {"a": 41, "c": 46}, "current_weighted_mean_free_path_300K_nm": 5.6, "currents_spin_polarisation_towards_the_majority_percent": -50, "carriers_by_spin": {"majority": {"plasma_energy_eV": 1.9, "states_at_fermi_level_per_eV_per_atom": 0.7, "electron_phonon_coupling_lambda": 0.49, "transport_electron_phonon_coupling": 0.54}, "minority": {"plasma_energy_eV": 2.2, "states_at_fermi_level_per_eV_per_atom": 0.4, "electron_phonon_coupling_lambda": 0.21, "transport_electron_phonon_coupling": 0.24}}}, "structure": {"cell": {"a": 4.521, "c": 9.035}, "sites": [["Sc", "1a", 0, 0, 0], ["Sc", "1b", 0, 0, 0.5], ["Sc", "4i", 0, 0.5, 0.2496], ["In", "1c", 0.5, 0.5, 0], ["Sn", "1d", 0.5, 0.5, 0.5]], "relaxed_in": "r²SCAN", "starting_structure": "a calculated one from the Alexandria database"}, "ground_state": {"method": "r²SCAN", "program": "dft", "energy_above_hull_meV_per_atom": 14, "magnetic_order": "ferromagnetic"}, "notes_on_the_results": {"notes": ["The values aren't for the structure given, but for the one to which it relaxes again in PBEsol, where its volume is 4.1% smaller. The moments within its atoms' spheres are 36% below the ground state's, and its net moment is 3.06 μB per formula unit, against the ground state's 4.58.", "Any mean free path isn't scaled to the converged plasma energies, and its convergence wasn't checked. With an eighth of the points on the mesh for the Fermi surface, the resistivity differs by up to 7%. For any spin that carries much of the current, the full mesh's density of states is within 3% of the converged one. The phonons' own mesh wasn't refined. At q = (0, 0, 0.5), q = (0.5, 0, 0.5) and q = (0.5, 0.5, 0.5) in the reciprocal axes of the cell that is given, where a distortion would double the primitive cell, the phonons are merely interpolated, so an instability there could be missed."]}, "run_times": {"this_property": ["PBEsol single point, 2 runs (8 atoms, spin-polarised): 9 s (75 k-points) and 21 s (486 k-points) on 4 vCPUs (Intel Xeon).", "PBEsol relaxation (8 atoms, 192 k-points, spin-polarised, 5 steps): 18 s on 4 vCPUs (Intel Xeon).", "PBEsol DFPT electron–phonon coupling with its ground state and Boltzmann resistivity (8 atoms, 1,000 k-points, 8-point q-mesh, 4,096-point fine k- and q-mesh, spin-polarised): 42 min on 60 vCPUs (Intel Xeon).", "Together these used 42 vCPU-hours."]}}